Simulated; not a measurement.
{"formula": "NaLaSe4", "space_group": "P4/nbm", "property": "Bader charges", "method": {"name": "r²SCAN+rVV10, with Bader's analysis of the density", "program": "our DFT code", "known_error": "In our tests on over 100 crystals, our DFT code's and VASP's mean charges of an element differed by 0.01 e in the median, and by about 0.3 e at most, in perchlorates, where our DFT code's match a calculation with all the electrons."}, "notes": ["A Bader charge is not an oxidation state: in a salt it's usually smaller, and in an alloy it also counts how the atoms share the space.", "Our own script averages the atoms' charges, and gives any maximum of the density on a bond between two like atoms of a non-metal or metalloid to those atoms."], "caution": "The crystal's structure or ground state is in some doubt; see the notes after the results.", "values": {"mean_charges_e": {"Na": 0.87, "La": 1.8, "Se": -0.67}, "mean_basin_volumes_Å3": {"Na": 9.8, "La": 21.2, "Se": 30.7}}, "structure": {"origin_choice": 2, "cell": {"a": 6.34, "c": 7.645}, "sites": [["Na", "2a", 0.25, 0.25, 0], ["La", "2b", 0.25, 0.25, 0.5], ["Se", "8m", 0.1165, 0.8835, 0.2552]], "relaxed_in": "r²SCAN+rVV10", "starting_structure": "a calculated one, made by putting other elements into a structure from the Materials Project or the Crystallography Open Database and relaxing it with the learned potential PET-OMat"}, "ground_state": {"method": "r²SCAN+rVV10", "program": "our DFT code", "energy_above_hull_meV_per_atom": 14, "magnetic_order": "none"}, "notes_on_the_results": {"notes": ["The remaining notes are on the crystal's structure and ground state.", "At its size, the gap in r²SCAN+rVV10 is typically 20 to 40% too narrow, by our tests, and can be under half the real one."]}, "run_times": {"this_property": ["Our DFT code, r²SCAN+rVV10 single point with Bader charges (12 atoms, 150 k-points): 17 s on 4 vCPUs (Intel Xeon)."]}}